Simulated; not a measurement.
{"formula": "CoAuAl2", "space_group": "P4/mmm", "property": "relaxed structure and formation energy", "method": {"name": "r²SCAN", "program": "our DFT code", "known_error": "On magnetic metals in our tests, it missed measured formation enthalpies by 0.08 eV per atom and volumes by 2% on average. Its competing phases and elements may have used any of our builds. Put on one zero, their energies agreed within 0.13 meV per atom in nine of ten, but about one magnetic run in fifty ended in another state."}, "notes": ["A learned potential took the relaxation's first steps, and DFT finished it. No distortion of lower symmetry was looked for, except any that an order of spins or orbitals brings, so the crystal may be unstable against one.", "The values with spin–orbit coupling rest on a further run, with no atom moved and the spins started along c. All the others leave it out. In our tests on six compounds, our DFT code and VASP differed by 0.01 eV per atom on average in the coupling's effect on the formation energy.", "The hull is built from a list of measured and predicted phases of these elements, in the same method. Most of those were relaxed by a learned potential and then loosely by DFT, which in a few left the potential's cell as it was.", "In our tests the cohesive energies of 22 transition metals missed by 0.4 eV per atom on average, and a compound carries its elements' errors in proportion.", "The states at the Fermi level are averaged over about 0.1 eV.", "The formation energy is relative to ferromagnetic fcc Co (lower in r²SCAN than its usual form), fcc Au and fcc Al.", "Our list of phases has no other structure of this formula, so none was compared.", "r²SCAN puts the magnetic metals Cr, Fe and Co too low in energy beside many of their compounds, so one that has been made can seem unstable, most of all where that element is among its competing phases. In our tests, the formation energies of CoSb, Co₂P, Zr₂Co, HfCo₂, FeGe, FeSi and Cr₃Si lay about 0.1 to 0.2 eV per atom above measured ones, but those of Pt's alloys with Cr or Fe (CrPt₃, FePt, FePt₃ and Fe₃Pt) lay about as far below.", "r²SCAN can give a metal moments that are too large, or that the real one lacks, and can choose the wrong order."], "values": {"formation_energy_eV_per_atom": -0.413, "energy_above_hull_meV_per_atom": 60, "cohesive_energy_eV_per_atom": 4.25, "band_gap_eV": 0.0, "states_at_fermi_level_per_eV_per_atom": 0.17, "unenhanced_sommerfeld_coefficient_mJ_per_K2_per_mol_of_atoms": 0.41, "density_g_per_cm3": 9.37, "volume_Å3_per_atom": 13.72, "magnetic_order": "antiferromagnetic", "kind_of_order_is_decided_in_this_method": true, "net_moment_μB_per_formula_unit": 0.0, "formation_energy_with_spin_orbit_eV_per_atom": -0.427, "band_gap_with_spin_orbit_eV": 0.0, "states_at_fermi_level_with_spin_orbit_per_eV_per_atom": 0.18, "dimensions_of_bonding": 3, "is_polar": false, "nearest_neighbours_Å": {"Co–Al": 2.51, "Au–Al": 2.72}, "neighbours": {"Co": "8 Al at 2.51 Å and 2 Au at 3.00 Å", "Au": "8 Al at 2.72 Å, 2 Co at 3.00 Å and 4 Au at 3.02 Å", "Al": "4 Co at 2.51 Å, 5 Al (1 at 2.63 and 4 at 3.02 Å) and 4 Au at 2.72 Å"}, "shortest_distances_of_other_pairs_Å": {"Co–Co": 3.02}, "lowest_mixture_of_other_formulas": [{"formula": "CoAl", "space_group": "Pm-3m", "share_of_atoms": 0.5, "formation_energy_eV_per_atom": -0.537, "structure_is_from": "the Materials Project"}, {"formula": "Au7Al4", "space_group": "P2_1/m", "share_of_atoms": 0.275, "formation_energy_eV_per_atom": -0.349, "structure_is_from": "our own calculations"}, {"formula": "AuAl2", "space_group": "Fm-3m", "share_of_atoms": 0.225, "formation_energy_eV_per_atom": -0.483, "structure_is_from": "the Materials Project"}], "energy_above_that_mixture_meV_per_atom": 60}, "structure": {"cell": {"a": 3.023, "c": 6.006}, "sites": [["Co", "1a", 0, 0, 0], ["Au", "1b", 0, 0, 0.5], ["Al", "2h", 0.5, 0.5, 0.2192]], "relaxed_in": "r²SCAN", "before_relaxation": {"source": "a calculated one from the Alexandria database", "space_group": "P4/mmm", "cell": {"a": 2.942, "c": 6.507}, "sites": [["Co", "1a", 0, 0, 0], ["Au", "1b", 0, 0, 0.5], ["Al", "2h", 0.5, 0.5, 0.2117]]}}, "run_times": {"relaxation_and_ground_state": ["The learned potential PET-OMat, first guess at the structure, which DFT may not use (4 atoms): 12 s on 4 vCPUs (AMD EPYC).", "Our DFT code, r²SCAN single point, 22 runs: from 6 s (4 atoms, 192 k-points, spin-polarised) to 26 s (16 atoms, 196 k-points, spin-polarised, light settings) on 4 vCPUs (AMD EPYC), summing to 5.3 min.", "Our DFT code, r²SCAN single point, 2 runs (spin-polarised): 13 s (8 atoms, 1,944 k-points) and 16 s (16 atoms, 250 k-points, light settings) on 16 vCPUs (AMD EPYC).", "Our DFT code, r²SCAN relaxation, 2 runs (4 atoms, 648 k-points, spin-polarised): 17 s (5 steps) and 26 s (10 steps) on 4 vCPUs (AMD EPYC).", "Our DFT code, r²SCAN relaxation, 7 runs (spin-polarised): from 7 s (8 atoms, 360 k-points, 6 steps) to 34 s (4 atoms, 3,888 k-points, 12 steps) on 16 vCPUs (AMD EPYC), summing to 1.8 min.", "Our DFT code, r²SCAN single point, 3 runs (8 atoms, 384 k-points, spin-polarised, light settings): 20 to 28 s each on 4 vCPUs (AMD EPYC), summing to 75 s.", "Our DFT code, r²SCAN single point with band energies (8 atoms, 1,944 k-points, bands at 196 k-points, spin-polarised): 16 s on 16 vCPUs (AMD EPYC).", "Our DFT code, r²SCAN single point with density of states (8 atoms, 200 k-points, 1,600-point k-mesh for the density of states, spin-polarised): 12 s on 16 vCPUs (AMD EPYC).", "Our DFT code, r²SCAN+SOC single point with density of states (8 atoms, 200 k-points, 1,600-point k-mesh for the density of states): 19 s on 16 vCPUs (AMD EPYC).", "Together these used 79 vCPU-minutes."]}}